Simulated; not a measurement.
{"material": "WS₂ on MoS₂, parallel", "series": ["One layer on MoS₂, parallel, on a common lattice: the upper layer changes", "WS₂ on one layer, parallel, on a common lattice: the lower layer changes"], "method": "Plane-wave PAW DFT in VASP, with static nuclei and a dipole correction, for a free-standing stack. It's relaxed in r²SCAN+rVV10 at 380 eV and 12×12 k-points, and again in each of rev-vdW-DF2, optB86b-vdW and LDA, on that method's own lattice. The layers are strained to one lattice, at which their tensions cancel, so there is no moiré. HSE06-D3(BJ) gives single points on the r²SCAN+rVV10 structures, at 350 eV and 9×9 k-points. The RPA is a single point on PBEsol's orbitals at the r²SCAN+rVV10 structures, at 350 eV and 6×6 k-points in a cell 21 Å high, extrapolated from a response of up to 150 eV, without its long-wave term. Levels are generalised Kohn–Sham ones, on the mesh and the lines of symmetry, or for HSE06 on its mesh and at the main method's edges and valleys. Spin–orbit coupling is left out unless it's named, and starts with spin were tried in r²SCAN+rVV10. Each layer's type of structure is assumed, and it may never have been made in that form. The whole upper layer is shifted along the cell's long diagonal, and at each shift only its mean place in the plane is held. Each stacking keeps its symmetry, which in the hollows is threefold. Barriers and stresses are read from a Fourier series through those energies and slopes. Real bilayers switch by moving their walls, so the barrier gives no coercive field. The FFT grids are set by hand, so that compared runs share them, and VASP warns wherever one is under its accurate size.", "definitions": "In the eclipsed stacking the facing anions lie over each other, and the hollow ones are a third and two thirds of the cell's long diagonal from it. A stacking's letters are its planes' sites from the bottom, with capitals for the anions and a space between layers. Two layers are parallel if the sites run the same way from the first plane of each to its second. The binding energy is against the layers alone on the same lattice, per area of one interface, and a spacing is between the facing planes of atoms. The potential's step is the electrostatic potential in the vacuum above less that below, and so is positive where the dipole points up. An electron's vacuum level is that much higher below than above. The polarisation is the dipole per area, which is ε₀ times the step. The moved electrons are those that cross the middle of a gap as the layers are put together.", "known_errors": ["Against measurements, r²SCAN+rVV10's mean absolute error, as a share of their mean, is 16% for the steps of BN's and four dichalcogenides' parallel stacks of 2 to 6 layers (chiefly Wang et al., arXiv:2108.07659, and Cao et al., arXiv:2407.20303; 14 values, mostly too low; 18% in changes between like cases, with 13 of 16 the right way; mark met); 2.8% for a BN bilayer's steps up to 1.7 GPa (arXiv:2609.30491; 5 values, mostly too high; 13% in changes between like cases, with 10 of 10 the right way; mark met); 6% for the splittings at K between the layers of WSe₂ (2 values; 36% in changes between like cases, with 1 of 1 the right way; mark met); 7% for bilayers' shear modes (10 values, mostly too low; 29% in changes between like cases, with 4 of 4 the right way; mark met); 6% for their breathing modes (7 values, mostly too low; 48% in changes between like cases, with 5 of 5 the right way; mark met); 51% for a shear wall's width in WS₂ (Weston et al., arXiv:1911.12664, who don't define it; 1 value, too high; mark missed); 0.3% for hexagonal layers' lattice constants, against their bulk crystals' (11 values, mostly too high; 2.2% in changes between like cases, with 53 of 53 the right way; mark met); 1.6% for the distances between layers' middles, against their bulk crystals' (13 values, mostly too high; 3.4% in changes between like cases, with 67 of 67 the right way; mark met). The marks are our own, and were set beforehand.", "Barriers and binding energies weren't checked against measurements. In an early sample of these bilayers, the bridge's energy differs from the RPA's by 6% (40 cases, and 30% at worst) in r²SCAN+rVV10, and by 77% (40 cases, mostly above, and 124% at worst) in HSE06-D3(BJ). Neither the RPA nor HSE06-D3(BJ) has its own spacings, on which that energy depends steeply.", "The LDA has no long-range dispersion. Its binding energies in an early sample of bilayers differ from r²SCAN+rVV10's by 34% (144 cases, mostly below, and 50% at worst).", "In an early sample, Quantum ESPRESSO differs from VASP by 7% (47 cases, mostly below, and at worst −9.9 against +1.9 mV) in the step, and 11% (56 cases, mostly below, and 18% at worst) in the bridge's energy. Each such percentage is the sum of the differences' sizes over the sum of the values'. A later case can differ by more than the sample's worst.", "A Janus layer's own step differs between the codes through Quantum ESPRESSO's potentials, which were made for PBE. In one MoSSe layer its step is 11% under VASP's with PseudoDojo's and 5% over with SG15's, while harder potentials move VASP's by under 2%.", "Band edges and gaps weren't checked against measurements. These methods' gaps, HSE06's included, are usually under a free layer's quasiparticle gap."], "layers_from_the_bottom": [{"layer": "MoS₂", "structure": "trigonal prismatic (H)", "r²SCAN+rVV10": {"own_lattice_constant_A": 3.171, "strain_percent": 0.03, "size_of_its_own_step_V": 0.0}}, {"layer": "WS₂", "structure": "trigonal prismatic (H)", "r²SCAN+rVV10": {"own_lattice_constant_A": 3.173, "strain_percent": -0.03, "size_of_its_own_step_V": 0.0}}], "symmetry": "The two hollow stackings aren't related by symmetry, so they can differ in energy, and their dipoles needn't be opposite.", "lattice_constant_A": {"r²SCAN+rVV10": 3.172, "rev-vdW-DF2": 3.167, "optB86b-vdW": 3.165, "LDA": 3.126}, "binding_energy_in_the_lower_hollow_meV_per_A2": {"r²SCAN+rVV10": 21.55, "LDA": 12.56}, "stackings": {"first hollow": {"sites": "AbA BcB", "spacing_A": {"r²SCAN+rVV10": 3.126, "rev-vdW-DF2": 3.04, "optB86b-vdW": 3.057, "LDA": 2.916}, "potential's_step_mV": {"r²SCAN+rVV10": -22.3, "rev-vdW-DF2": -25.2, "optB86b-vdW": -22.9, "LDA": -40.2, "HSE06-D3(BJ)": -24.8}, "upward_force_left_on_the_upper_layer_eV_per_A_per_cell": {"HSE06-D3(BJ)": -0.128}, "electrons_moved_up_1e12_per_cm2": {"r²SCAN+rVV10": [0.72]}, "shear_mode_of_rigid_layers_per_cm": {"r²SCAN+rVV10": 18.8, "rev-vdW-DF2": 20.0, "optB86b-vdW": 19.5, "LDA": 22.6}, "breathing_mode_of_rigid_layers_per_cm": {"r²SCAN+rVV10": 32.5, "rev-vdW-DF2": 33.5, "optB86b-vdW": 32.9, "LDA": 33.7}, "gap_eV": {"r²SCAN+rVV10": 1.203, "rev-vdW-DF2": 1.182, "rev-vdW-DF2 with spin–orbit coupling": 1.17, "optB86b-vdW": 1.208, "LDA": 1.198, "HSE06": 1.592}, "valence_and_conduction_edges_against_the_vacuum_above_eV": {"r²SCAN+rVV10": [-5.613, -4.41], "rev-vdW-DF2": [-5.633, -4.451], "rev-vdW-DF2 with spin–orbit coupling": [-5.626, -4.457], "optB86b-vdW": [-5.602, -4.393], "LDA": [-5.565, -4.367], "HSE06": [-5.838, -4.246]}, "their_places": {"r²SCAN+rVV10": ["Γ, with 37% and 63% on the layers from the bottom", "K, with 100% and 0% on the layers from the bottom"], "rev-vdW-DF2 with spin–orbit coupling": ["Γ, with 39% and 61% on the layers from the bottom", "K, with 100% and 0% on the layers from the bottom"], "HSE06": ["Γ, with 35% and 65% on the layers from the bottom", "K, with 100% and 0% on the layers from the bottom"]}}, "second hollow": {"sites": "AbA CaC", "energy_over_the_first_hollow_meV_per_cell": {"r²SCAN+rVV10": -0.9, "rev-vdW-DF2": -0.99, "optB86b-vdW": -0.91, "LDA": -1.54, "HSE06-D3(BJ)": -1.53, "RPA@PBEsol": -0.71}, "spacing_A": {"r²SCAN+rVV10": 3.12, "rev-vdW-DF2": 3.034, "optB86b-vdW": 3.054, "LDA": 2.908}, "potential's_step_mV": {"r²SCAN+rVV10": 85.4, "rev-vdW-DF2": 97.6, "optB86b-vdW": 93.0, "LDA": 124.7, "HSE06-D3(BJ)": 72.8}, "upward_force_left_on_the_upper_layer_eV_per_A_per_cell": {"HSE06-D3(BJ)": -0.129}, "electrons_moved_up_1e12_per_cm2": {"r²SCAN+rVV10": [-2.62]}, "shear_mode_of_rigid_layers_per_cm": {"r²SCAN+rVV10": 19.1, "rev-vdW-DF2": 20.3, "optB86b-vdW": 19.8, "LDA": 23.1}, "breathing_mode_of_rigid_layers_per_cm": {"r²SCAN+rVV10": 32.7, "rev-vdW-DF2": 33.6, "optB86b-vdW": 32.9, "LDA": 34.0}, "gap_eV": {"r²SCAN+rVV10": 1.263, "rev-vdW-DF2": 1.248, "rev-vdW-DF2 with spin–orbit coupling": 1.236, "optB86b-vdW": 1.272, "LDA": 1.252, "HSE06": 1.648}, "valence_and_conduction_edges_against_the_vacuum_above_eV": {"r²SCAN+rVV10": [-5.569, -4.307], "rev-vdW-DF2": [-5.58, -4.333], "rev-vdW-DF2 with spin–orbit coupling": [-5.575, -4.339], "optB86b-vdW": [-5.554, -4.282], "LDA": [-5.486, -4.234], "HSE06": [-5.801, -4.153]}, "their_places": {"r²SCAN+rVV10": ["Γ, with 43% and 57% on the layers from the bottom", "K, with 100% and 0% on the layers from the bottom"], "rev-vdW-DF2 with spin–orbit coupling": ["Γ, with 45% and 55% on the layers from the bottom", "K, with 100% and 0% on the layers from the bottom"], "HSE06": ["Γ, with 40% and 60% on the layers from the bottom", "K, with 100% and 0% on the layers from the bottom"]}}, "bridge": {"sites": "midway between the hollows", "energy_over_the_first_hollow_meV_per_cell": {"r²SCAN+rVV10": 13.68, "LDA": 17.75, "HSE06-D3(BJ)": 24.26, "RPA@PBEsol": 12.19}, "spacing_A": {"r²SCAN+rVV10": 3.228, "LDA": 3.06}, "potential's_step_mV": {"r²SCAN+rVV10": 27.7, "LDA": 35.3, "HSE06-D3(BJ)": 20.3}, "upward_force_left_on_the_upper_layer_eV_per_A_per_cell": {"HSE06-D3(BJ)": -0.12}}, "eclipsed": {"sites": "AbA AbA", "energy_over_the_first_hollow_meV_per_cell": {"r²SCAN+rVV10": 66.45, "optB86b-vdW": 66.86, "LDA": 65.78, "HSE06-D3(BJ)": 118.22}, "spacing_A": {"r²SCAN+rVV10": 3.719, "rev-vdW-DF2": 3.639, "optB86b-vdW": 3.645, "LDA": 3.667}, "potential's_step_mV": {"r²SCAN+rVV10": 13.4, "rev-vdW-DF2": 15.6, "optB86b-vdW": 15.3, "LDA": 14.5, "HSE06-D3(BJ)": 8.3}, "upward_force_left_on_the_upper_layer_eV_per_A_per_cell": {"HSE06-D3(BJ)": -0.099}}}, "sliding_between_the_hollows": {"change_in_the_step_from_the_first_to_the_second_mV": {"r²SCAN+rVV10": 107.7, "rev-vdW-DF2": 122.9, "optB86b-vdW": 115.9, "LDA": 164.9, "HSE06-D3(BJ)": 97.5}, "half_the_change_in_polarisation_pC_per_m": {"r²SCAN+rVV10": 0.477, "rev-vdW-DF2": 0.544, "optB86b-vdW": 0.513, "LDA": 0.73, "HSE06-D3(BJ)": 0.432}, "methods_agree_on_that_change's_sign": "yes", "methods_agree_on_the_lower_hollow": "yes", "barrier_from_the_lower_hollow_meV_per_cell": {"r²SCAN+rVV10": 14.59, "LDA": 19.3}, "barrier_from_the_lower_hollow_meV_per_A2": {"r²SCAN+rVV10": 1.674, "LDA": 2.281}, "barrier_from_the_higher_hollow_meV_per_cell": {"r²SCAN+rVV10": 13.68, "LDA": 17.76}, "largest_shear_stress_out_of_the_lower_hollow_MPa": {"r²SCAN+rVV10": 458.0, "optB86b-vdW": 490.0, "LDA": 643.0}}, "r²SCAN+rVV10_along_the_long_diagonal": {"shift_from_the_eclipsed_stacking_A": [0.0, 0.916, 1.832, 2.289, 2.747, 3.205, 3.663, 4.579], "energy_meV_per_cell": [66.45, 41.82, 0.0, 7.9, 13.68, 7.33, -0.9, 41.69], "spacing_A": [3.719, 3.466, 3.126, 3.184, 3.228, 3.18, 3.12, 3.465], "potential's_step_mV": [13.4, 11.1, -22.3, -5.0, 27.7, 63.8, 85.4, 29.0]}, "second_code": {"method": "rev-vdW-DF2 in Quantum ESPRESSO, with PseudoDojo's norm-conserving potentials at 90 Ry, on VASP's structures", "bridge's_energy_over_the_first_hollow_meV_per_cell": {"Quantum ESPRESSO": 14.82}, "first_hollow's_step_mV": {"VASP": -25.2, "Quantum ESPRESSO": -25.2}}, "r²SCAN+rVV10_structure_in_the_second_hollow": {"cell_A": [[2.7473, -1.5861, 0.0], [2.7473, 1.5861, 0.0], [0.0, 0.0, 24.0]], "fractional_positions": {"S": "0.0000 0.0000 0.3049; 0.0000 0.0000 0.4347; 0.6667 0.6667 0.5647; 0.6667 0.6667 0.6951", "Mo": "0.3333 0.3333 0.3698", "W": "0.0000 0.0000 0.6299"}}, "run_times": ["rev-vdW-DF2 single point in Quantum ESPRESSO, 3 runs (6 atoms): 209 to 396 s each on 16 vCPUs (AMD EPYC, Intel Xeon)."]}